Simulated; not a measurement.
{"formula": "CeCo3B2", "space_group": "P6/mmm", "property": "sound speeds, the Debye temperature, and rough estimates of the thermal conductivity", "method": {"name": "Christoffel's equation for sound, starting from the crystal as relaxed in LDA", "program": "dft", "run_in": "LDA", "by_quantity": ["Debye temperature, longitudinal speed of sound, transverse speed of sound: LDA, from the elastic constants"], "in_general": "The elastic constants, from strained cells in the ground state's own method, give the speeds and the Debye temperature. Cahill's model gives the conductivity of a glass, and Slack's formula a rough one for the crystal, with no scattering calculated and the anharmonicity guessed from Poisson's ratio. In our test on 51 measured crystals, with r²SCAN's elastic constants, Slack's was typically off by a factor of 2.6, either way. The ground state's own program gives the stresses. Our own scripts fit the elastic constants to them, and apply the published formulas."}, "values": {"longitudinal_sound_speed_of_a_polycrystal_in_km/s": 6.79, "shear_sound_speed_of_a_polycrystal_in_km/s": 3.75, "Debye_mean_of_the_sound_speeds_in_km/s": 4.16, "highest_sound_speed_in_any_direction_in_km/s": 7.02, "lowest_sound_speed_in_any_direction_in_km/s": 3.29, "acoustic_impedance_of_a_polycrystal_in_MRayl": 61.2, "Debye_temperature_from_the_elastic_constants_in_K": 568, "least_lattice_thermal_conductivity_at_300_K_by_Cahill's_model_in_W/(m_K)": 1.33, "lattice_thermal_conductivity_at_300_K_by_Slack's_formula_in_W/(m_K)": null}, "structure": {"cell": {"a": 4.937, "c": 2.956}, "sites": [["Ce", "1a", 0, 0, 0], ["Co", "3g", 0.5, 0, 0.5], ["B", "2c", "1/3", "2/3", 0]], "relaxed_in": "LDA", "starting_structure": "a measured one from the Crystallography Open Database"}, "notes_on_the_results": {"notes": ["Sound, from the elastic constants by the DFT code's LDA: in a polycrystal 6.79 km/s lengthwise and 3.75 in shear, from a bulk modulus of 247 GPa, a shear modulus of 126 GPa and a density of 9.01 g/cm³. Its acoustic impedance is 61.2 MRayl.", "The three waves' speeds in km/s are 7.02, 4.26 and 3.72 along a; 6.12, 3.72 and 3.72 along c. Over all directions they range from 3.29 to 7.02.", "Debye temperature: 568 K, from a mean speed of 4.16 km/s, which is over the single crystal's directions and weights the slowest waves most.", "Cahill's model gives 1.33 W/(m K) at 300 K for the conductivity that its lattice would have as a glass, which is roughly the least that it could have.", "In LDA it is a metal, whose electrons carry and scatter heat, so Slack's estimate is left out."]}, "run_times": {"this_calculation": ["LDA relaxation in a fixed cell for the elastic constants, 4 runs (6 atoms, 4,508 k-points): from 4 s (1 step) to 92 s (4 steps) on 16 vCPUs, summing to 2.4 min."]}}